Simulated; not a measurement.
{"formula": "Rb7Cu3O8", "space_group": "P1", "property": "spin–orbit splittings at the band edges", "method": {"name": "r²SCAN with spin–orbit coupling", "program": "dft", "known_error": "In our tests on 11 semiconductors with no atom heavier than tellurium, r²SCAN's split-off energies were typically 5% under the measured ones (in Carrier and Wei, arXiv:cond-mat/0403409), while its gaps are usually too narrow, and its spin splittings have had only one test against measurement (Sakano et al., arXiv:1205.3005)."}, "notes": ["The bands, and so the gap, were made self-consistent with spin–orbit coupling, with no atom moved.", "Coordinates of k are in the reciprocal axes of the conventional cell.", "The remaining notes are on the crystal's structure and ground state.", "In our tests on oxides and fluorides of Cu or Ag that is beyond divalent, the gap in r²SCAN was typically 45 to 65% narrower than HSE06's, which may itself be too wide."], "structure": {"cell": {"a": 6.325, "b": 6.951, "c": 8.694, "alpha": 71.08, "beta": 76.36, "gamma": 83.79}, "sites": [["Rb", "1a", 0, 0, 0], ["Rb", "1a", 0.0068, 0.0351, 0.5705], ["Rb", "1a", 0.3293, 0.5094, 0.0625], ["Rb", "1a", 0.522, 0.8214, 0.2247], ["Rb", "1a", 0.5314, 0.7552, 0.6375], ["Rb", "1a", 0.6608, 0.25, 0.3218], ["Rb", "1a", 0.8855, 0.5433, 0.8954], ["Cu", "1a", 0.0173, 0.6335, 0.3788], ["Cu", "1a", 0.2644, 0.3937, 0.6048], ["Cu", "1a", 0.5053, 0.1536, 0.8369], ["O", "1a", 0.1303, 0.6473, 0.5581], ["O", "1a", 0.2128, 0.405, 0.4034], ["O", "1a", 0.3153, 0.3856, 0.8049], ["O", "1a", 0.3962, 0.1382, 0.6557], ["O", "1a", 0.6067, 0.2105, 0.9962], ["O", "1a", 0.6463, 0.9059, 0.8688], ["O", "1a", 0.8679, 0.8746, 0.3567], ["O", "1a", 0.9176, 0.5866, 0.2146]], "relaxed_in": "r²SCAN", "starting_structure": "a guess, made by putting other elements into another crystal's structure, and relaxing or resizing it with learned potentials"}, "values": {"r²SCAN_gap_without_the_coupling_eV": 1.4, "r²SCAN_gap_with_the_coupling_eV": 1.4, "valence_top_at": "near k = (0.42, 0, 0)", "conduction_bottom_at": "Γ", "valence_spin_splitting_meV": 2, "valence_spin_splitting_coefficient_α_eV_Å": "under 0.05", "conduction_spin_splitting_meV": 0, "conduction_spin_splitting_coefficient_α_eV_Å": "under 0.05"}, "ground_state": {"method": "r²SCAN", "program": "dft", "energy_above_hull_meV_per_atom": 8, "magnetic_order": "none"}, "notes_on_the_results": {"notes": ["Without the coupling, neither edge is a threefold level that lies clear of the other bands, so no split-off energy is given.", "Spins at the valence edge: the band's two branches lie 1.8 meV apart. The edge lies 0.085 Å⁻¹ from the zone-boundary point k = (0.5, 0, 0), where time reversal makes them meet, and under 1 meV higher than the band there. Near that point they have no splitting that is linear in k, or one with a coefficient under 0.05 eV Å. The fit gives about 0.014, which is too small to be resolved here.", "Spins at the conduction edge: the band's two branches lie within 1 meV of each other. Near Γ they have no splitting that is linear in k, or one with a coefficient under 0.05 eV Å. The fit gives about 0.008, which is too small to be resolved here."]}, "run_times": {"this_property": ["r²SCAN+SOC single point with band energies (18 atoms, 36 k-points, with a search for the band edges over many further k-points): 2.5 min on 16 vCPUs (Intel Xeon)."]}}